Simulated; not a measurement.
{"formula": "La8Sn2Si", "space_group": "C2/m", "property": "magnetic moments under pressure", "method": {"name": "r²SCAN, from cells of slightly less and more volume with the shape and atoms relaxed, at 0 K", "program": "dft", "known_error": "In our tests of r²SCAN on three strongly magnetic metals, the net moment's fall with pressure was within 12% of the measured one in two of them, but three times too small in YFe₂, and in 29 crystals whose d ln m/d ln V was 1 or more, another meta-GGA found no magnetic order in half, and typically differed by a factor of two in the rest."}, "notes": ["The values leave out spin–orbit coupling."], "caution": "Some of these results are doubtful; see the notes after them.", "structure": {"cell": {"a": 19.74, "b": 5.37, "c": 7.028, "beta": 108.18}, "sites": [["La", "4i", 0.0846, 0, 0.4586], ["La", "4i", 0.1523, 0, 0.9946], ["La", "4i", 0.2789, 0, 0.6957], ["La", "4i", 0.4999, 0, 0.2289], ["Sn", "4i", 0.3313, 0, 0.2727], ["Si", "2a", 0, 0, 0]], "relaxed_in": "r²SCAN", "starting_structure": "a calculated one from the Alexandria database"}, "values": {"log_moment_slope_with_log_volume": 20.6, "hydrostatic_bulk_modulus_GPa": 34.3}, "ground_state": {"method": "r²SCAN", "program": "dft", "energy_above_hull_meV_per_atom": 76, "magnetic_order": "ferromagnetic", "kind_of_order_is_decided_in_this_method": false}, "notes_on_the_results": {"notes": ["With 2% less and more volume (steps of 0.02 in ln V), and the shape and atoms relaxed, in the same magnetic order, the pressure changes by +0.74 and −0.63 GPa, which is a bulk modulus of 34.3 GPa. Each 1% of volume changes a by 0.46%, b by 0.02% and c by 0.51%, and the angles too.", "The integral of the spin density's size, which is 0.12 μB per atom, changes by −33.17% when squeezed and by +49.05% when stretched, so d ln m/d ln V is 20.55. The net moment changes by −0.326 and +0.416 μB per formula unit.", "Its elastic constants give a hydrostatic bulk modulus of 31.7 GPa instead, so the modulus and any slopes are rough.", "The remaining notes are on the crystal's structure and ground state.", "The magnetic order is undecided, since the lowest states are too close to rank with confidence. DFT often gives a metal weak moments that the real one lacks, so this one's may not be real."]}, "run_times": {"this_property": ["r²SCAN relaxation in a fixed cell, 9 runs (11 atoms, 280 k-points, spin-polarised): from 4.9 min (4 steps) to 11 min (6 steps) on 16 vCPUs (Intel Xeon), summing to 61 min."]}}